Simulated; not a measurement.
{"formula": "Ba6SbI3Br2", "space_group": "C2/m", "property": "orbital make-up of the electronic states", "method": {"name": "r²SCAN+rVV10, with Löwdin's projections of the states", "program": "our DFT code", "known_error": "In our tests on 61 crystals, our DFT code and VASP agreed within 0.05 eV on a centre and 1 point on a share nine times in ten, but another choice of orbitals often changes a share by 10 to 60% of itself, and typically moves a centre by 0.1 eV, or by 0.3 for an early metal's d and 0.7 for a metal's p."}, "notes": ["Our DFT code projects the states on free atoms' orbitals, made orthogonal by Löwdin's method, and our own script averages over energy, so counts and shares are approximate.", "A shell's centre is the mean energy of the middle 80% of its filled states, over all its element's atoms, and its marks are the means around their 10% and 90% points. Its count includes its share of the bonds, so a formally empty shell has one too.", "Energies are from the Fermi level, and states are counted down to −17 eV. A shell may have gaps between its marks, so its centre is a mean and needn't be a level. Weight in a distant band can pull a mark far out, and the centre too.", "Densities of states are of both spins, and are converged to about 5%, except beside narrow peaks and in dips. Those at the Fermi level are averaged over about 0.1 eV, so beside a steep edge they take in its tail.", "The rest of the states lies in shells that aren't named, such as most elements' outer s, or in no orbital, as between the atoms. Most metals' empty p shells aren't projected on, so their neighbours' counts and shares take in part of that weight.", "The empty d shell of Ba is projected on for the shares, and not for the counts.", "The d shell of Ba is wide enough to take in part of the neighbours' states, so its weight at the Fermi level can be too high.", "These states are calculated without spin–orbit coupling, which would split Ba 5p, Br 4p, I 5p and Sb 5p."], "values": {"filled_shells": {"Ba 5p": {"electrons_per_atom": 6.0, "centre_eV": -15.13, "lower_mark_eV": -15.5, "upper_mark_eV": -14.8}, "Sb 5s": {"electrons_per_atom": 1.8, "centre_eV": -9.1, "lower_mark_eV": -9.9, "upper_mark_eV": -9.1}, "Sb 5p": {"electrons_per_atom": 4.9, "centre_eV": -2.35, "lower_mark_eV": -3.0, "upper_mark_eV": -2.3}, "I 5p": {"electrons_per_atom": 5.7, "centre_eV": -5.62, "lower_mark_eV": -6.1, "upper_mark_eV": -5.3}, "Br 4p": {"electrons_per_atom": 5.7, "centre_eV": -6.4, "lower_mark_eV": -6.6, "upper_mark_eV": -6.0}}, "states_at_the_fermi_level_per_eV_per_atom": 0.53, "mean_states_per_eV_per_atom_in_ranges_from_the_fermi_level": {"−1.5 to 0 eV": 0.22, "−0.3 to 0 eV": 0.49, "0 to 0.3 eV": 0.61, "0 to 1.5 eV": 0.87}, "shares_at_the_fermi_level_percent": {"Ba 5d": 83, "I 5p": 2, "Sb 5p": 1, "Br 4p": 1, "the rest": 12}, "states_at_the_fermi_level_per_eV_per_atom_of_its_element": {"Ba 5d": 0.88, "Sb 5s": 0.012, "Sb 5p": 0.083, "I 5p": 0.045, "Br 4p": 0.034}}, "structure": {"cell": {"a": 8.25, "b": 14.377, "c": 8.567, "beta": 109.03}, "sites": [["Ba", "4i", 0.2572, 0, 0.7692], ["Ba", "8j", 0.2444, 0.1668, 0.2312], ["Sb", "2a", 0, 0, 0], ["I", "2d", 0, 0.5, 0.5], ["I", "4h", 0, 0.165, 0.5], ["Br", "4g", 0, 0.3329, 0]], "relaxed_in": "r²SCAN+rVV10", "starting_structure": "a calculated one from the Alexandria database"}, "ground_state": {"method": "r²SCAN+rVV10", "program": "our DFT code", "energy_above_hull_meV_per_atom": 36, "magnetic_order": "none"}, "notes_on_the_results": {"notes": ["Within 1.5 eV of the Fermi level the density of states, per eV and atom and averaged over about 0.1 eV, is highest (1.29) at the upper end of that range. Unaveraged, it is under 0.002, as in a gap or a very light band, from about −2.17 to −1.12 eV."]}, "run_times": {"this_property": ["Our DFT code, r²SCAN+rVV10 single point with density of states, 2 runs (12 atoms, 5×5×5 k-mesh, 800-point k-mesh for the density of states): 1.8 to 2.5 min each on 16 vCPUs (Intel Xeon).", "Of these, the runs added for the analysis of the shells (methods run: r²SCAN+rVV10) used 40 vCPU-minutes.", "Of these, the runs added for the analysis of the Fermi level (methods run: r²SCAN+rVV10) used 29 vCPU-minutes.", "A calculation may also rest on runs that weren't added for it."]}}